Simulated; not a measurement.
{"formula": "FeNiGe4", "space_group": "I4/mcm", "property": "relaxed structure and formation energy", "method": {"name": "r²SCAN", "program": "dft", "known_error": "On magnetic metals in our tests, it missed measured formation enthalpies by 0.08 eV per atom and volumes by 2% on average. Its competing phases and elements may have used any of our builds. Put on one zero, their energies agreed within 0.13 meV per atom in nine of ten, but about one magnetic run in fifty ended in another state."}, "notes": ["A learned potential took the relaxation's first steps, and DFT finished it. No distortion of lower symmetry was looked for, except any that an order of spins or orbitals brings, so the crystal may be unstable against one.", "The hull is built from a list of measured and predicted phases of these elements, in the same method. Most of those were relaxed by a learned potential and then loosely by DFT, which in a few left the potential's cell as it was.", "In our tests the cohesive energies of 22 transition metals missed by 0.4 eV per atom on average, and a compound carries its elements' errors in proportion.", "The states at the Fermi level are averaged over about 0.1 eV.", "The formation energy is relative to ferromagnetic bcc Fe, ferromagnetic fcc Ni and diamond Ge.", "Our list of phases has no other structure of this formula, so none was compared.", "r²SCAN puts the magnetic metals Cr, Fe and Co too low in energy beside many of their compounds, so one that has been made can seem unstable, most of all where that element is among its competing phases. In our tests, the formation energies of CoSb, Co₂P, Zr₂Co, HfCo₂, FeGe, FeSi and Cr₃Si lay about 0.1 to 0.2 eV per atom above measured ones, but those of Pt's alloys with Cr or Fe (CrPt₃, FePt, FePt₃ and Fe₃Pt) lay about as far below.", "r²SCAN can give a metal moments that are too large, or that the real one lacks, and can choose the wrong order."], "values": {"formation_energy_eV_per_atom": 0.073, "energy_above_hull_meV_per_atom": 178, "cohesive_energy_eV_per_atom": 4.07, "band_gap_eV": 0.0, "states_at_fermi_level_per_eV_per_atom": 0.34, "unenhanced_sommerfeld_coefficient_mJ_per_K2_per_mol_of_atoms": 0.8, "density_g_per_cm3": 7.77, "volume_Å3_per_atom": 14.43, "magnetic_order": "antiferromagnetic", "kind_of_order_is_decided_in_this_method": true, "net_moment_μB_per_formula_unit": 0.0, "dimensions_of_bonding": 3, "is_polar": false, "nearest_neighbours_Å": {"Fe–Ge": 2.52, "Ni–Ge": 2.56}, "neighbours": {"Fe": "8 Ge at 2.52 Å and 2 Ni at 2.59 Å", "Ni": "8 Ge at 2.56 Å and 2 Fe at 2.59 Å", "Ge": "2 Fe at 2.52 Å, 3 Ge (1 at 2.56, 1 at 2.66 and 1 at 2.95 Å) and 2 Ni at 2.56 Å"}, "lowest_mixture_of_other_formulas": [{"formula": "Ge", "share_of_atoms": 0.444}, {"formula": "NiGe", "space_group": "Pnma", "share_of_atoms": 0.333, "formation_energy_eV_per_atom": -0.263, "structure_is_from": "the Materials Project"}, {"formula": "Fe3Ge", "space_group": "Pm-3m", "share_of_atoms": 0.222, "formation_energy_eV_per_atom": -0.075, "structure_is_from": "the Materials Project"}], "energy_above_that_mixture_meV_per_atom": 178}, "structure": {"cell": {"a": 5.777, "c": 10.377}, "sites": [["Fe", "4a", 0, 0, 0.25], ["Ni", "4c", 0, 0, 0], ["Ge", "16l", 0.1564, 0.6564, 0.1283]], "relaxed_in": "r²SCAN", "before_relaxation": {"source": "a calculated one from the Alexandria database", "space_group": "I4/mcm", "cell": {"a": 5.823, "c": 10.289}, "sites": [["Fe", "4a", 0, 0, 0.25], ["Ni", "4c", 0, 0, 0], ["Ge", "16l", 0.1571, 0.6571, 0.1327]]}}, "run_times": {"relaxation_and_ground_state": ["The learned potential PET-OMat, first guess at the structure, which DFT may not use (12 atoms): 8 s on 4 vCPUs (AMD EPYC).", "r²SCAN single point, 11 runs (12 atoms): from 15 s (245 k-points, light settings) to 50 s (245 k-points, spin-polarised, light settings) on 4 vCPUs (Intel Xeon), summing to 5.3 min.", "r²SCAN single point, 8 runs (spin-polarised): from 14 s to 43 s (both of those: 24 atoms, 128 k-points, light settings) on 16 vCPUs, summing to 4.0 min.", "r²SCAN relaxation, 6 runs (12 atoms): from 7 s (245 k-points, 5 steps) to 30 s (200 k-points, spin-polarised, 9 steps) on 16 vCPUs, summing to 2.1 min.", "r²SCAN single point with band energies (12 atoms, 600 k-points, bands at 114 k-points, spin-polarised): 51 s on 16 vCPUs (Intel Xeon).", "Together these used 2.2 vCPU-hours."]}}